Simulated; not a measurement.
{"formula": "MgRuB", "space_group": "Fddd", "property": "relaxed structure and formation energy", "method": {"name": "r²SCAN", "program": "dft", "known_error": "On alloys and other crystals with few anions or none in our tests, it missed measured formation enthalpies by 0.05 eV per atom and volumes by 1.5% on average. Its competing phases and elements may have used any of our builds. Put on one zero, their energies agreed within 0.13 meV per atom in nine of ten, but about one magnetic run in fifty ended in another state."}, "notes": ["A learned potential took the relaxation's first steps, and DFT finished it. No distortion of lower symmetry was looked for, except any that an order of spins or orbitals brings, so the crystal may be unstable against one.", "The hull is built from a list of measured and predicted phases of these elements, in the same method. Most of those were relaxed by a learned potential and then loosely by DFT, which in a few left the potential's cell as it was.", "In our tests the cohesive energies of 22 transition metals missed by 0.4 eV per atom on average, and a compound carries its elements' errors in proportion.", "The states at the Fermi level are averaged over about 0.1 eV.", "The formation energy is relative to hcp Mg, hcp Ru and α-rhombohedral B.", "Our list of phases has no other structure of this formula, so none was compared."], "values": {"formation_energy_eV_per_atom": -0.28, "energy_above_hull_meV_per_atom": 23, "cohesive_energy_eV_per_atom": 5.01, "band_gap_eV": 0.0, "states_at_fermi_level_per_eV_per_atom": 0.22, "unenhanced_sommerfeld_coefficient_mJ_per_K2_per_mol_of_atoms": 0.53, "density_g_per_cm3": 5.78, "volume_Å3_per_atom": 13.04, "magnetic_order": "none", "dimensions_of_bonding": 3, "is_polar": false, "nearest_neighbours_Å": {"Ru–B": 2.13, "Mg–B": 2.43}, "neighbours": {"Mg": "4 B (2 at 2.43 and 2 at 2.79 Å), 4 Ru (2 at 2.71 and 2 at 2.84 Å) and 4 Mg (2 at 2.84 and 2 at 3.05 Å)", "Ru": "4 B at 2.13 Å, 4 Mg (2 at 2.71 and 2 at 2.84 Å) and 3 Ru (1 at 2.82 and 2 at 2.85 Å)", "B": "4 Ru at 2.13 Å and 4 Mg (2 at 2.43 and 2 at 2.79 Å)"}, "lowest_mixture_of_other_formulas": [{"formula": "Mg2Ru5B4", "space_group": "Pbam", "share_of_atoms": 0.705, "formation_energy_eV_per_atom": -0.385, "structure_is_from": "the Materials Project"}, {"formula": "Mg", "share_of_atoms": 0.179}, {"formula": "Mg2RuB6", "space_group": "Pbam", "share_of_atoms": 0.115, "formation_energy_eV_per_atom": -0.272, "structure_is_from": "OQMD"}], "energy_above_that_mixture_meV_per_atom": 23}, "structure": {"origin_choice": 2, "cell": {"a": 6.508, "b": 9.332, "c": 10.305}, "sites": [["Mg", "16c", 0, 0, 0], ["Ru", "16g", 0.125, 0.125, 0.4882], ["B", "16f", 0.125, 0.4532, 0.125]], "relaxed_in": "r²SCAN", "before_relaxation": {"source": "a calculated one, made by putting other elements into a structure from the Materials Project or the Crystallography Open Database and relaxing it with the learned potential PET-OMat", "space_group": "Fddd", "origin_choice": 2, "cell": {"a": 6.516, "b": 9.457, "c": 10.293}, "sites": [["Mg", "16c", 0, 0, 0], ["Ru", "16g", 0.125, 0.125, 0.4878], ["B", "16f", 0.125, 0.4539, 0.125]]}}, "notes_on_the_results": {"notes": ["The relaxed crystal is itself among the listed phases, one from Alexandria.", "No lower state came from starting with parallel spins.", "Its electrons could fill whole bands, but these overlap the next by at least 0.87 eV."]}, "run_times": {"relaxation_and_ground_state": ["r²SCAN single point, 5 runs (12 atoms): from 10 s (4×4×4 k-mesh, spin-polarised) to 19 s (576 k-points) on 4 vCPUs (AMD EPYC), summing to 71 s.", "r²SCAN relaxation (12 atoms, 256 k-points, 6 steps): 10 s on 16 vCPUs (AMD EPYC).", "r²SCAN single point with band energies (12 atoms, 288 k-points, bands at 258 k-points): 13 s on 16 vCPUs (AMD EPYC).", "Together these used 11 vCPU-minutes."]}}